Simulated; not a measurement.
{"series": "dissociative adsorption, as the face changes (reaction: AsH₃(g) → AsH₂* + H*; crystal: GaN; cover of the other sites: none)", "what_changes": "the face", "about": "These values are gathered from the members' own records, and the series may have further members that aren't given here. A pair of members is compared in the methods that have both. The methods disagree on it if two put it in opposite orders, each by more than any stated margin, and it's otherwise too close to tell if one is within that margin. Signs are counted likewise. A percentage is null where the mean size is within the margin. Agreement between methods doesn't show that they're right.", "quantities": [{"quantity": "the barrier from the lowest earlier minimum on the surface to the saddle, in eV", "methods_and_checks": ["Plane-wave PAW DFT on slabs in the DFT code, with no zero-point terms. A learned potential proposed the structures, r²SCAN+rVV10 converged them, and any other method is a single point on those. This sort of step missed our check against measurements. Against 3 measured activation energies of hydrides' and HCl's sticking on Si(001) and Ge(001), with zero-point terms added and the lowest of our mechanisms for each, r²SCAN+rVV10 was off by 0.33 eV on average (98% of their mean size), and too low in each. On the same structures the error was 0.26 eV (77%) in HSE06-D3(BJ), 0.21 eV (62%) in rev-vdW-DF2, 0.19 eV (57%) in RPBE. An apparent activation energy of sticking is only a rough measure of the saddle's energy from the gas. RPBE has no dispersion term, so can put a state that dispersion binds, as it does a large adsorbed molecule, far too high. The methods' agreement is therefore also counted without it."], "members": [{"member": "(000-1)-2×2 with metal adatoms, at an adatom and the nearest rest atom (bare Ga and bare N)", "note": "A path with no barrier was found."}, {"member": "(0001)-2×2 with metal adatoms, at an adatom and the nearest rest atom (bare Ga and bare Ga)", "r²SCAN+rVV10": 0.56, "HSE06-D3(BJ)": 0.6, "rev-vdW-DF2": 0.52, "RPBE": 0.56}, {"member": "(10-10), at two bonded surface atoms (bare Ga and bare N)", "note": "Its own record lists a doubt.", "r²SCAN+rVV10": 0.76, "HSE06-D3(BJ)": 0.78, "rev-vdW-DF2": 0.72, "RPBE": 0.7, "ωB97M-V": 0.92}], "agreement": {"margin": 0.03, "all methods but RPBE": {"on_each_member's_sign": {"agree": 2, "disagree": 0}, "on_each_pair's_order": {"agree": 1, "disagree": 0}}, "all methods": {"on_each_member's_sign": {"agree": 2, "disagree": 0}, "on_each_pair's_order": {"agree": 1, "disagree": 0}}, "HSE06-D3(BJ) against r²SCAN+rVV10": {"on_each_member's_sign": {"agree": 2, "disagree": 0}, "on_each_pair's_order": {"agree": 1, "disagree": 0}, "mean_difference": 0.03, "mean_absolute_difference_as_percent_of_the_mean_size": 4.5, "mean_absolute_difference_in_changes_between_members_as_percent_of_their_mean_size": 10.0}, "rev-vdW-DF2 against r²SCAN+rVV10": {"on_each_member's_sign": {"agree": 2, "disagree": 0}, "on_each_pair's_order": {"agree": 1, "disagree": 0}, "mean_difference": -0.04, "mean_absolute_difference_as_percent_of_the_mean_size": 6.1, "mean_absolute_difference_in_changes_between_members_as_percent_of_their_mean_size": 0.0}, "RPBE against r²SCAN+rVV10": {"on_each_member's_sign": {"agree": 2, "disagree": 0}, "on_each_pair's_order": {"agree": 1, "disagree": 0}, "mean_difference": -0.03, "mean_absolute_difference_as_percent_of_the_mean_size": 4.5, "mean_absolute_difference_in_changes_between_members_as_percent_of_their_mean_size": 30.0}}}, {"quantity": "the largest rise on the whole way from the reactants to the products, any desorption included, in eV", "methods_and_checks": ["Plane-wave PAW DFT on slabs in the DFT code, with no zero-point terms. A learned potential proposed the structures, r²SCAN+rVV10 converged them, and any other method is a single point on those. This sort of step missed our check against measurements. Against 3 measured activation energies of hydrides' and HCl's sticking on Si(001) and Ge(001), with zero-point terms added and the lowest of our mechanisms for each, r²SCAN+rVV10 was off by 0.33 eV on average (98% of their mean size), and too low in each. On the same structures the error was 0.26 eV (77%) in HSE06-D3(BJ), 0.21 eV (62%) in rev-vdW-DF2, 0.19 eV (57%) in RPBE. An apparent activation energy of sticking is only a rough measure of the saddle's energy from the gas. RPBE has no dispersion term, so can put a state that dispersion binds, as it does a large adsorbed molecule, far too high. The methods' agreement is therefore also counted without it."], "members": [{"member": "(000-1)-2×2 with metal adatoms, at an adatom and the nearest rest atom (bare Ga and bare N)", "note": "A path with no barrier was found. The rise from the adsorbed complex is unknown."}, {"member": "(0001)-2×2 with metal adatoms, at an adatom and the nearest rest atom (bare Ga and bare Ga)", "r²SCAN+rVV10": 0.56, "HSE06-D3(BJ)": 0.6, "rev-vdW-DF2": 0.52, "RPBE": 0.56}, {"member": "(10-10), at two bonded surface atoms (bare Ga and bare N)", "note": "Its own record lists a doubt.", "r²SCAN+rVV10": 0.76, "HSE06-D3(BJ)": 0.78, "rev-vdW-DF2": 0.72, "RPBE": 0.7, "ωB97M-V": 0.92}], "agreement": {"margin": 0.03, "all methods but RPBE": {"on_each_member's_sign": {"agree": 2, "disagree": 0}, "on_each_pair's_order": {"agree": 1, "disagree": 0}}, "all methods": {"on_each_member's_sign": {"agree": 2, "disagree": 0}, "on_each_pair's_order": {"agree": 1, "disagree": 0}}, "HSE06-D3(BJ) against r²SCAN+rVV10": {"on_each_member's_sign": {"agree": 2, "disagree": 0}, "on_each_pair's_order": {"agree": 1, "disagree": 0}, "mean_difference": 0.03, "mean_absolute_difference_as_percent_of_the_mean_size": 4.5, "mean_absolute_difference_in_changes_between_members_as_percent_of_their_mean_size": 10.0}, "rev-vdW-DF2 against r²SCAN+rVV10": {"on_each_member's_sign": {"agree": 2, "disagree": 0}, "on_each_pair's_order": {"agree": 1, "disagree": 0}, "mean_difference": -0.04, "mean_absolute_difference_as_percent_of_the_mean_size": 6.1, "mean_absolute_difference_in_changes_between_members_as_percent_of_their_mean_size": 0.0}, "RPBE against r²SCAN+rVV10": {"on_each_member's_sign": {"agree": 2, "disagree": 0}, "on_each_pair's_order": {"agree": 1, "disagree": 0}, "mean_difference": -0.03, "mean_absolute_difference_as_percent_of_the_mean_size": 4.5, "mean_absolute_difference_in_changes_between_members_as_percent_of_their_mean_size": 30.0}}}, {"quantity": "the saddle's energy from the gas, in eV", "methods_and_checks": ["Plane-wave PAW DFT on slabs in the DFT code, with no zero-point terms. A learned potential proposed the structures, r²SCAN+rVV10 converged them, and any other method is a single point on those. This sort of step missed our check against measurements. Against 3 measured activation energies of hydrides' and HCl's sticking on Si(001) and Ge(001), with zero-point terms added and the lowest of our mechanisms for each, r²SCAN+rVV10 was off by 0.33 eV on average (98% of their mean size), and too low in each. On the same structures the error was 0.26 eV (77%) in HSE06-D3(BJ), 0.21 eV (62%) in rev-vdW-DF2, 0.19 eV (57%) in RPBE. An apparent activation energy of sticking is only a rough measure of the saddle's energy from the gas. RPBE has no dispersion term, so can put a state that dispersion binds, as it does a large adsorbed molecule, far too high. The methods' agreement is therefore also counted without it."], "members": [{"member": "(000-1)-2×2 with metal adatoms, at an adatom and the nearest rest atom (bare Ga and bare N)", "note": "A path with no barrier was found."}, {"member": "(0001)-2×2 with metal adatoms, at an adatom and the nearest rest atom (bare Ga and bare Ga)", "r²SCAN+rVV10": -0.53, "HSE06-D3(BJ)": -0.69, "rev-vdW-DF2": -0.34, "RPBE": 0.32}, {"member": "(10-10), at two bonded surface atoms (bare Ga and bare N)", "note": "Its own record lists a doubt.", "r²SCAN+rVV10": -0.11, "HSE06-D3(BJ)": -0.23, "rev-vdW-DF2": -0.02, "RPBE": 0.45, "ωB97M-V": 0.06}], "agreement": {"margin": 0.03, "all methods but RPBE": {"on_each_member's_sign": {"agree": 1, "disagree": 1}, "on_each_pair's_order": {"agree": 1, "disagree": 0}}, "all methods": {"on_each_member's_sign": {"agree": 0, "disagree": 2}, "on_each_pair's_order": {"agree": 1, "disagree": 0}}, "HSE06-D3(BJ) against r²SCAN+rVV10": {"on_each_member's_sign": {"agree": 2, "disagree": 0}, "on_each_pair's_order": {"agree": 1, "disagree": 0}, "mean_difference": -0.14, "mean_absolute_difference_as_percent_of_the_mean_size": 43.7, "mean_absolute_difference_in_changes_between_members_as_percent_of_their_mean_size": 9.5}, "rev-vdW-DF2 against r²SCAN+rVV10": {"on_each_member's_sign": {"agree": 1, "disagree": 0, "too_close_to_tell": 1}, "on_each_pair's_order": {"agree": 1, "disagree": 0}, "mean_difference": 0.14, "mean_absolute_difference_as_percent_of_the_mean_size": 43.8, "mean_absolute_difference_in_changes_between_members_as_percent_of_their_mean_size": 23.8}, "RPBE against r²SCAN+rVV10": {"on_each_member's_sign": {"agree": 0, "disagree": 2}, "on_each_pair's_order": {"agree": 1, "disagree": 0}, "mean_difference": 0.705, "mean_absolute_difference_as_percent_of_the_mean_size": 220.3, "mean_absolute_difference_in_changes_between_members_as_percent_of_their_mean_size": 69.0}}}, {"quantity": "the adsorption energy, in eV", "methods_and_checks": ["Plane-wave PAW DFT on slabs in the DFT code, with no zero-point terms. A learned potential proposed the structures, r²SCAN+rVV10 converged them, and any other method is a single point on those. This sort of step missed our check against measurements. Against 3 measured activation energies of hydrides' and HCl's sticking on Si(001) and Ge(001), with zero-point terms added and the lowest of our mechanisms for each, r²SCAN+rVV10 was off by 0.33 eV on average (98% of their mean size), and too low in each. On the same structures the error was 0.26 eV (77%) in HSE06-D3(BJ), 0.21 eV (62%) in rev-vdW-DF2, 0.19 eV (57%) in RPBE. An apparent activation energy of sticking is only a rough measure of the saddle's energy from the gas. RPBE has no dispersion term, so can put a state that dispersion binds, as it does a large adsorbed molecule, far too high. The methods' agreement is therefore also counted without it."], "members": [{"member": "(000-1)-2×2 with metal adatoms, at an adatom and the nearest rest atom (bare Ga and bare N)", "r²SCAN+rVV10": -0.78, "HSE06-D3(BJ)": -0.91, "rev-vdW-DF2": -0.57, "RPBE": -0.29}, {"member": "(0001)-2×2 with metal adatoms, at an adatom and the nearest rest atom (bare Ga and bare Ga)", "r²SCAN+rVV10": -1.09, "HSE06-D3(BJ)": -1.29, "rev-vdW-DF2": -0.85, "RPBE": -0.24}, {"member": "(10-10), at two bonded surface atoms (bare Ga and bare N)", "note": "Its own record lists a doubt.", "r²SCAN+rVV10": -0.87, "HSE06-D3(BJ)": -1.01, "rev-vdW-DF2": -0.73, "RPBE": -0.25, "ωB97M-V": -0.86}], "agreement": {"margin": 0.03, "all methods but RPBE": {"on_each_member's_sign": {"agree": 3, "disagree": 0}, "on_each_pair's_order": {"agree": 3, "disagree": 0}}, "all methods": {"on_each_member's_sign": {"agree": 3, "disagree": 0}, "on_each_pair's_order": {"agree": 0, "disagree": 2, "too_close_to_tell": 1}}, "HSE06-D3(BJ) against r²SCAN+rVV10": {"on_each_member's_sign": {"agree": 3, "disagree": 0}, "on_each_pair's_order": {"agree": 3, "disagree": 0}, "mean_difference": -0.157, "mean_absolute_difference_as_percent_of_the_mean_size": 17.2, "mean_absolute_difference_in_changes_between_members_as_percent_of_their_mean_size": 22.6}, "rev-vdW-DF2 against r²SCAN+rVV10": {"on_each_member's_sign": {"agree": 3, "disagree": 0}, "on_each_pair's_order": {"agree": 3, "disagree": 0}, "mean_difference": 0.197, "mean_absolute_difference_as_percent_of_the_mean_size": 21.5, "mean_absolute_difference_in_changes_between_members_as_percent_of_their_mean_size": 32.3}, "RPBE against r²SCAN+rVV10": {"on_each_member's_sign": {"agree": 3, "disagree": 0}, "on_each_pair's_order": {"agree": 0, "disagree": 2, "too_close_to_tell": 1}, "mean_difference": 0.653, "mean_absolute_difference_as_percent_of_the_mean_size": 71.5, "mean_absolute_difference_in_changes_between_members_as_percent_of_their_mean_size": 116.1}}}, {"quantity": "the reaction energy, in eV", "methods_and_checks": ["Plane-wave PAW DFT on slabs in the DFT code, with no zero-point terms. A learned potential proposed the structures, r²SCAN+rVV10 converged them, and any other method is a single point on those. This sort of step missed our check against measurements. Against 3 measured activation energies of hydrides' and HCl's sticking on Si(001) and Ge(001), with zero-point terms added and the lowest of our mechanisms for each, r²SCAN+rVV10 was off by 0.33 eV on average (98% of their mean size), and too low in each. On the same structures the error was 0.26 eV (77%) in HSE06-D3(BJ), 0.21 eV (62%) in rev-vdW-DF2, 0.19 eV (57%) in RPBE. An apparent activation energy of sticking is only a rough measure of the saddle's energy from the gas. RPBE has no dispersion term, so can put a state that dispersion binds, as it does a large adsorbed molecule, far too high. The methods' agreement is therefore also counted without it."], "members": [{"member": "(000-1)-2×2 with metal adatoms, at an adatom and the nearest rest atom (bare Ga and bare N)", "r²SCAN+rVV10": -3.42, "HSE06-D3(BJ)": -3.71, "rev-vdW-DF2": -3.17, "RPBE": -2.94}, {"member": "(0001)-2×2 with metal adatoms, at an adatom and the nearest rest atom (bare Ga and bare Ga)", "r²SCAN+rVV10": -1.82, "HSE06-D3(BJ)": -2.03, "rev-vdW-DF2": -1.6, "RPBE": -0.94}, {"member": "(10-10), at two bonded surface atoms (bare Ga and bare N)", "note": "Its own record lists a doubt.", "r²SCAN+rVV10": -2.55, "HSE06-D3(BJ)": -2.75, "rev-vdW-DF2": -2.36, "RPBE": -1.9, "ωB97M-V": -2.62}], "agreement": {"margin": 0.03, "all methods but RPBE": {"on_each_member's_sign": {"agree": 3, "disagree": 0}, "on_each_pair's_order": {"agree": 3, "disagree": 0}}, "all methods": {"on_each_member's_sign": {"agree": 3, "disagree": 0}, "on_each_pair's_order": {"agree": 3, "disagree": 0}}, "HSE06-D3(BJ) against r²SCAN+rVV10": {"on_each_member's_sign": {"agree": 3, "disagree": 0}, "on_each_pair's_order": {"agree": 3, "disagree": 0}, "mean_difference": -0.233, "mean_absolute_difference_as_percent_of_the_mean_size": 9.0, "mean_absolute_difference_in_changes_between_members_as_percent_of_their_mean_size": 5.6}, "rev-vdW-DF2 against r²SCAN+rVV10": {"on_each_member's_sign": {"agree": 3, "disagree": 0}, "on_each_pair's_order": {"agree": 3, "disagree": 0}, "mean_difference": 0.22, "mean_absolute_difference_as_percent_of_the_mean_size": 8.5, "mean_absolute_difference_in_changes_between_members_as_percent_of_their_mean_size": 3.8}, "RPBE against r²SCAN+rVV10": {"on_each_member's_sign": {"agree": 3, "disagree": 0}, "on_each_pair's_order": {"agree": 3, "disagree": 0}, "mean_difference": 0.67, "mean_absolute_difference_as_percent_of_the_mean_size": 25.8, "mean_absolute_difference_in_changes_between_members_as_percent_of_their_mean_size": 25.0}}}]}